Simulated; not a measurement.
{"material": "amorphous HfSiO₄ on monolayer WSe₂", "family": "amorphous insulators on monolayer channels", "design": {"channel": "WSe2", "host": "Hf", "guest": "Si", "share": 0.5, "nitrogen": 0}, "what": "one periodic stack of amorphous HfSiO₄ and monolayer WSe₂, with two interfaces", "formula": "Hf21W12H8O88Se24Si21", "method": "A stack is periodic, with one perfect trigonal prismatic sheet of 12 formula units between the two faces of a film of the insulator. The film was melted and quenched alone by the learned potential PET-MAD, with every mass set to 25 u, and four hydrogens on each face, which extra anions balance (two H₂O in an oxide). Restraints kept it within 21 Å, the anions apart, and each hydrogen on an anion near its face. That potential, with D3's dispersion, laid the sheet on the film and set the stack's height. Then r²SCAN+rVV10 relaxed its atoms for up to about eight steps at Γ, and r²SCAN at one other k-point lined up the sheet and the film's middle by the potentials at their atoms. The insulator's edges are medians over 6 cells of the glass alone, which PET-MAD quenched and r²SCAN relaxed. They are from PBE0 with 1/ε∞ of exact exchange, in one snapshot of PET-MAD's zero-point and 300 K vibrations. The sheet is cut from the 2H crystal, as r²SCAN+rVV10 relaxes that. Its edges are the free sheet's in HSE06, each moved as spin–orbit coupling moves r²SCAN's. The code is our DFT code, but for the crystal, the spin–orbit shifts and the glass's ε∞, which are VASP's.", "check_against_measurements": {"summary": "This method failed its check, against 20 barriers for holes by photoemission on MoS₂ and WS₂ of one or more layers. A change of insulator was 1.31 eV off (root mean square), where 0.5 was allowed and predicting no change gives 1.28. The values were 1.0 eV off, and the worst, one each of TiO₂ and ZnO, 2.5 eV. Three changes of channel on silica were 0.95 eV off, against 0.57. Six conduction edges by internal photoemission were from 0.4 eV too low to 1.4 eV too high. These figures are from before hydrogen was tethered to the anions in the melt. The channel's gap, which the barrier for electrons subtracts, is unchecked, as are the density, the permittivity and the bonds.", "properties": {}}, "caveats": ["The barriers rest on the dipoles of the film's faces, which the potential and the assumed amount of hydrogen set, and the standard errors leave that out. The potential feels no long-range field, and nothing keeps a film unpolarised. So a stack's barriers are for the film's middle, between faces whose own can differ by 2 eV. An insulator that is grown on a sheet may meet it quite differently, and its screening of the sheet's gap isn't included.", "A stack has a gap if r²SCAN gives it over 0.3 eV at its one k-point. The others are averaged in, and the mean is unsound if they are the majority.", "By our own rule, a cell is partly crystallised if its cations' strongest Bragg peak is over half a perfect crystal's. Glassy ones have 0.15 to 0.4 of it, and some lie between.", "The hybrid's gaps of these glasses can miss those of real films by about 2 eV either way. Silica's is 9.9 eV against a measured 8.9 (Afanas'ev and Stesmans, 2000).", "The quick quench leaves defects in some films, such as molecules of water, or silicon with under four anions."], "against_photoemission": "This very pair wasn't compared. In the check's SiO₂ on multilayer WSe₂, the insulator's conduction edge over the channel's valence edge is 0.41 eV below one group's measured value. This design may miss by another amount.", "this_stack": {"electron_barrier_ev": 1.415, "hole_barrier_ev": 4.382, "r2scan_gap_at_one_k_point_ev": 2.298}, "mean_of_all_stacks": {"electron_barrier_ev": 1.395, "hole_barrier_ev": 4.403, "percent_with_a_gap": 100.0}, "partly_crystallised": false, "strongest_bragg_peak_of_the_cations": 0.204, "closest_pair_across_without_hydrogen": {"atoms": "Se–O", "angstrom": 3.14}, "hydrogens_on_no_anion": 0, "oxygens_with_two_or_more_hydrogens": 0, "silicons_with_under_four_anions": 0, "quench_ps": 13.8, "structure_from_learned_potential": {"lattice_angstrom": [[11.424, 0.0, 0.0], [-5.712, 9.894, 0.0], [0.0, 0.0, 26.556]], "sites_fractional": [["W", 0.1688, 0.6606, 0.063], ["Se", 0.8369, 0.3282, 0.0005], ["Se", 0.8377, 0.3292, 0.1261], ["W", 0.3367, 0.995, 0.0631], ["Se", 0.0033, 0.662, 0.0003], ["Se", 0.0032, 0.6613, 0.1259], ["W", 0.1694, 0.1607, 0.063], ["Se", 0.8376, 0.8286, 0.0009], ["Se", 0.8365, 0.8279, 0.126], ["W", 0.3357, 0.4942, 0.0629], ["Se", 0.0033, 0.1614, 0.0004], ["Se", 0.0036, 0.1619, 0.1258], ["W", 0.5037, 0.828, 0.0631], ["Se", 0.1697, 0.4944, 0.0001], ["Se", 0.17, 0.4946, 0.1256], ["W", 0.5045, 0.3289, 0.0626], ["Se", 0.1706, 0.9949, 0.0007], ["Se", 0.1704, 0.9952, 0.1259], ["W", 0.6705, 0.6614, 0.0631], ["Se", 0.3366, 0.3277, 0.0002], ["Se", 0.3367, 0.3275, 0.1248], ["W", 0.8371, 0.995, 0.0634], ["Se", 0.5029, 0.6607, 0.0009], ["Se", 0.5029, 0.6607, 0.1255], ["W", 0.6716, 0.162, 0.0636], ["Se", 0.3368, 0.8281, 0.0006], ["Se", 0.3364, 0.827, 0.1251], ["W", 0.8371, 0.4951, 0.0631], ["Se", 0.5053, 0.1613, 0.0013], ["Se", 0.5044, 0.1633, 0.1252], ["W", 0.0037, 0.8283, 0.0634], ["Se", 0.6707, 0.4954, 0.0001], ["Se", 0.6699, 0.4948, 0.1255], ["W", 0.0034, 0.3284, 0.0631], ["Se", 0.6706, 0.9949, 0.0009], ["Se", 0.6698, 0.9942, 0.126], ["Hf", 0.9863, 0.1048, 0.5165], ["Si", 0.0134, 0.6837, 0.5964], ["Si", 0.7564, 0.7922, 0.8581], ["O", 0.8096, 0.7069, 0.6974], ["Si", 0.0927, 0.2925, 0.6509], ["O", 0.8408, 0.3744, 0.448], ["O", 0.982, 0.8331, 0.7738], ["O", 0.3541, 0.0782, 0.8034], ["O", 0.4045, 0.0154, 0.3259], ["O", 0.8846, 0.8436, 0.2681], ["O", 0.6831, 0.3318, 0.3272], ["Hf", 0.6418, 0.8207, 0.5966], ["Hf", 0.7124, 0.6011, 0.5254], ["Hf", 0.3668, 0.3397, 0.5785], ["O", 0.5828, 0.1074, 0.7313], ["O", 0.5957, 0.5075, 0.7221], ["O", 0.6669, 0.5585, 0.3165], ["O", 0.3423, 0.1601, 0.6067], ["O", 0.9217, 0.615, 0.6452], ["O", 0.0061, 0.5715, 0.5582], ["O", 0.9028, 0.9368, 0.8549], ["O", 0.0915, 0.9484, 0.667], ["O", 0.313, 0.9269, 0.5547], ["Si", 0.5322, 0.266, 0.4788], ["Si", 0.5138, 0.797, 0.3221], ["O", 0.4187, 0.8179, 0.2823], ["Si", 0.6813, 0.2895, 0.574], ["O", 0.157, 0.6316, 0.3611], ["O", 0.0311, 0.1693, 0.7971], ["O", 0.4173, 0.169, 0.8965], ["O", 0.5076, 0.5005, 0.5371], ["O", 0.1646, 0.7496, 0.4827], ["O", 0.9171, 0.2959, 0.7522], ["O", 0.2499, 0.3986, 0.5492], ["O", 0.0522, 0.3656, 0.4025], ["Si", 0.4427, 0.1509, 0.6478], ["O", 0.5857, 0.2064, 0.6213], ["O", 0.2359, 0.2028, 0.852], ["Hf", 0.5146, 0.8222, 0.4509], ["O", 0.415, 0.291, 0.3351], ["Hf", 0.1776, 0.9601, 0.6017], ["O", 0.6888, 0.7011, 0.4685], ["Si", 0.7649, 0.4947, 0.3301], ["Si", 0.1247, 0.6185, 0.517], ["O", 0.0564, 0.4112, 0.6569], ["O", 0.9062, 0.9334, 0.4822], ["Hf", 0.4416, 0.4638, 0.3079], ["Si", 0.2306, 0.1253, 0.4908], ["Hf", 0.0111, 0.808, 0.8435], ["O", 0.4664, 0.8527, 0.7395], ["Hf", 0.749, 0.7789, 0.3198], ["O", 0.2908, 0.6851, 0.6759], ["O", 0.4396, 0.6018, 0.726], ["O", 0.5949, 0.2195, 0.5233], ["O", 0.249, 0.6281, 0.7731], ["O", 0.7209, 0.6925, 0.5916], ["Hf", 0.0931, 0.6296, 0.2942], ["O", 0.4251, 0.9247, 0.4665], ["O", 0.0936, 0.4949, 0.4801], ["O", 0.4177, 0.2056, 0.7018], ["Hf", 0.4006, 0.3854, 0.7053], ["O", 0.8702, 0.6094, 0.4858], ["O", 0.6652, 0.8259, 0.6768], ["O", 0.7044, 0.9236, 0.4329], ["Si", 0.9718, 0.3544, 0.4532], ["O", 0.8973, 0.5637, 0.2952], ["O", 0.8014, 0.0271, 0.7476], ["Si", 0.364, 0.6912, 0.7276], ["O", 0.5052, 0.1875, 0.4273], ["O", 0.206, 0.8279, 0.7456], ["O", 0.6753, 0.7502, 0.8055], ["Si", 0.9426, 0.1679, 0.7483], ["O", 0.5512, 0.9283, 0.6263], ["O", 0.009, 0.2124, 0.5983], ["Si", 0.2901, 0.9013, 0.4939], ["O", 0.8096, 0.2665, 0.5737], ["O", 0.3637, 0.9873, 0.659], ["O", 0.0044, 0.8058, 0.5699], ["O", 0.2587, 0.6625, 0.5516], ["O", 0.8334, 0.8187, 0.3864], ["O", 0.1923, 0.8209, 0.273], ["O", 0.4154, 0.0168, 0.229], ["O", 0.1715, 0.9571, 0.8751], ["O", 0.0366, 0.1901, 0.6986], ["Si", 0.7893, 0.8456, 0.4415], ["O", 0.6407, 0.4253, 0.467], ["Hf", 0.5052, 0.1965, 0.3534], ["O", 0.3885, 0.2484, 0.5029], ["O", 0.7152, 0.4464, 0.577], ["O", 0.1535, 0.0875, 0.5471], ["Si", 0.8017, 0.4922, 0.4452], ["O", 0.3644, 0.6191, 0.4592], ["Hf", 0.3904, 0.013, 0.7407], ["O", 0.4464, 0.6712, 0.6044], ["Si", 0.2941, 0.1, 0.8557], ["O", 0.0109, 0.5964, 0.738], ["O", 0.8247, 0.7019, 0.8732], ["O", 0.0885, 0.6866, 0.8307], ["Hf", 0.3879, 0.5895, 0.5332], ["O", 0.1359, 0.5216, 0.2508], ["O", 0.5038, 0.4246, 0.6347], ["O", 0.7984, 0.0179, 0.5698], ["O", 0.141, 0.1767, 0.4642], ["Hf", 0.6534, 0.7053, 0.7338], ["O", 0.3576, 0.4258, 0.2418], ["O", 0.2827, 0.324, 0.7637], ["Hf", 0.9193, 0.4181, 0.701], ["O", 0.6744, 0.906, 0.3223], ["Si", 0.8428, 0.1586, 0.6005], ["O", 0.9296, 0.2236, 0.4869], ["O", 0.1588, 0.7717, 0.6253], ["O", 0.7435, 0.3945, 0.6847], ["O", 0.7973, 0.1502, 0.6578], ["O", 0.4456, 0.76, 0.3777], ["O", 0.8115, 0.5399, 0.3882], ["Hf", 0.2314, 0.5377, 0.3987], ["O", 0.2528, 0.3369, 0.647], ["Hf", 0.709, 0.5289, 0.6535], ["O", 0.6587, 0.8003, 0.9009], ["Si", 0.3547, 0.9176, 0.2776], ["O", 0.1967, 0.4075, 0.8422], ["O", 0.5344, 0.6719, 0.3014], ["Hf", 0.3533, 0.7941, 0.6145], ["O", 0.2431, 0.0017, 0.469], ["Hf", 0.011, 0.7823, 0.7062], ["Hf", 0.6519, 0.9979, 0.6994], ["Si", 0.1882, 0.2789, 0.8133], ["O", 0.5534, 0.7928, 0.5244], ["Si", 0.1416, 0.6823, 0.7756], ["O", 0.3126, 0.4712, 0.3524], ["H", 0.3918, 0.9708, 0.197], ["H", 0.3312, 0.3564, 0.2168], ["H", 0.2002, 0.4914, 0.2463], ["H", 0.9709, 0.8514, 0.2619], ["H", 0.491, 0.1531, 0.8906], ["H", 0.2109, 0.4828, 0.8213], ["H", 0.9256, 0.0148, 0.8335], ["H", 0.5674, 0.7671, 0.8898]]}, "structure_after_r2scan": {"lattice_angstrom": [[11.424, 0.0, 0.0], [-5.712, 9.894, 0.0], [0.0, 0.0, 26.556]], "sites_fractional": [["W", 0.2323, 0.6649, 0.065], ["Se", 0.8993, 0.3316, 0.0021], ["Se", 0.8997, 0.3319, 0.1282], ["W", 0.3997, 0.9984, 0.065], ["Se", 0.0655, 0.6647, 0.002], ["Se", 0.0656, 0.6646, 0.1281], ["W", 0.2322, 0.1651, 0.0648], ["Se", 0.8988, 0.8316, 0.002], ["Se", 0.899, 0.8314, 0.128], ["W", 0.3985, 0.4979, 0.0655], ["Se", 0.0656, 0.1649, 0.0019], ["Se", 0.0658, 0.1652, 0.128], ["W", 0.5663, 0.8317, 0.0653], ["Se", 0.2327, 0.4983, 0.0021], ["Se", 0.2319, 0.4985, 0.128], ["W", 0.5663, 0.332, 0.0649], ["Se", 0.2322, 0.9977, 0.0024], ["Se", 0.2315, 0.9979, 0.1274], ["W", 0.7326, 0.6647, 0.0652], ["Se", 0.3991, 0.3322, 0.0022], ["Se", 0.399, 0.3307, 0.1277], ["W", 0.8993, 0.9983, 0.0651], ["Se", 0.5648, 0.6635, 0.003], ["Se", 0.5659, 0.6648, 0.1284], ["W", 0.7334, 0.1651, 0.0653], ["Se", 0.3997, 0.8316, 0.0022], ["Se", 0.3991, 0.8312, 0.128], ["W", 0.899, 0.4981, 0.0651], ["Se", 0.5669, 0.1651, 0.0024], ["Se", 0.567, 0.1658, 0.1277], ["W", 0.065, 0.8307, 0.065], ["Se", 0.7327, 0.4985, 0.002], ["Se", 0.7326, 0.4981, 0.1281], ["W", 0.0659, 0.3318, 0.065], ["Se", 0.7328, 0.9986, 0.0024], ["Se", 0.7329, 0.9982, 0.1283], ["Hf", 0.9678, 0.1022, 0.5153], ["Si", 0.9964, 0.6829, 0.5967], ["Si", 0.739, 0.7956, 0.8572], ["O", 0.7927, 0.7057, 0.6971], ["Si", 0.076, 0.294, 0.6499], ["O", 0.8254, 0.3744, 0.448], ["O", 0.9674, 0.8341, 0.7738], ["O", 0.34, 0.0754, 0.8047], ["O", 0.3923, 0.0026, 0.3287], ["O", 0.8643, 0.8308, 0.2663], ["O", 0.6691, 0.3228, 0.3274], ["Hf", 0.6248, 0.8198, 0.5965], ["Hf", 0.6948, 0.6009, 0.5245], ["Hf", 0.3491, 0.3383, 0.5773], ["O", 0.5664, 0.1079, 0.7304], ["O", 0.5781, 0.5069, 0.7206], ["O", 0.6495, 0.5477, 0.3143], ["O", 0.3253, 0.1593, 0.6061], ["O", 0.9044, 0.6121, 0.6452], ["O", 0.9881, 0.5715, 0.558], ["O", 0.8868, 0.9382, 0.8543], ["O", 0.0759, 0.9496, 0.6672], ["O", 0.2958, 0.9248, 0.5546], ["Si", 0.5137, 0.2649, 0.4775], ["Si", 0.5024, 0.7934, 0.3212], ["O", 0.4122, 0.8174, 0.2803], ["Si", 0.6624, 0.2877, 0.5727], ["O", 0.1487, 0.6271, 0.3559], ["O", 0.0178, 0.1727, 0.7965], ["O", 0.399, 0.1635, 0.8993], ["O", 0.4901, 0.4997, 0.5364], ["O", 0.148, 0.7477, 0.4827], ["O", 0.9048, 0.3011, 0.7508], ["O", 0.2326, 0.3981, 0.5485], ["O", 0.039, 0.3673, 0.4023], ["Si", 0.4258, 0.1504, 0.6473], ["O", 0.5683, 0.2051, 0.6204], ["O", 0.2274, 0.2062, 0.8508], ["Hf", 0.4993, 0.8209, 0.4502], ["O", 0.3989, 0.28, 0.3292], ["Hf", 0.1609, 0.9597, 0.6021], ["O", 0.667, 0.7, 0.4681], ["Si", 0.7495, 0.4861, 0.3289], ["Si", 0.107, 0.6168, 0.5171], ["O", 0.0404, 0.4133, 0.6558], ["O", 0.8882, 0.9294, 0.4818], ["Hf", 0.4261, 0.4566, 0.3061], ["Si", 0.2126, 0.1232, 0.4903], ["Hf", 0.9918, 0.8075, 0.8441], ["O", 0.4511, 0.8528, 0.7391], ["Hf", 0.7334, 0.7697, 0.3186], ["O", 0.2751, 0.6859, 0.6754], ["O", 0.4224, 0.6016, 0.7252], ["O", 0.5756, 0.2171, 0.522], ["O", 0.2321, 0.6294, 0.7726], ["O", 0.7031, 0.691, 0.5912], ["Hf", 0.0802, 0.6248, 0.2898], ["O", 0.4087, 0.9224, 0.4663], ["O", 0.0757, 0.4918, 0.4814], ["O", 0.3999, 0.2048, 0.7011], ["Hf", 0.3831, 0.3857, 0.7041], ["O", 0.8519, 0.6098, 0.4844], ["O", 0.6502, 0.8268, 0.6765], ["O", 0.6894, 0.924, 0.4324], ["Si", 0.9567, 0.3544, 0.4526], ["O", 0.8835, 0.5546, 0.295], ["O", 0.787, 0.0322, 0.7469], ["Si", 0.3476, 0.6919, 0.7274], ["O", 0.4846, 0.1881, 0.4256], ["O", 0.1908, 0.829, 0.7448], ["O", 0.6606, 0.7526, 0.8038], ["Si", 0.9292, 0.1721, 0.7479], ["O", 0.5349, 0.9283, 0.6261], ["O", 0.9918, 0.213, 0.5975], ["Si", 0.2739, 0.8995, 0.4937], ["O", 0.7914, 0.2654, 0.5722], ["O", 0.346, 0.9864, 0.6581], ["O", 0.9868, 0.8052, 0.5705], ["O", 0.2407, 0.6606, 0.552], ["O", 0.8141, 0.8113, 0.3861], ["O", 0.1838, 0.8176, 0.2704], ["O", 0.4094, 0.0244, 0.2321], ["O", 0.1517, 0.9579, 0.8749], ["O", 0.0207, 0.1919, 0.6976], ["Si", 0.7715, 0.843, 0.4404], ["O", 0.6231, 0.4243, 0.4667], ["Hf", 0.4885, 0.1889, 0.3514], ["O", 0.3704, 0.2476, 0.5021], ["O", 0.6968, 0.4445, 0.5759], ["O", 0.1367, 0.0875, 0.5469], ["Si", 0.7843, 0.4906, 0.4443], ["O", 0.3471, 0.619, 0.459], ["Hf", 0.3744, 0.0146, 0.7411], ["O", 0.4302, 0.6711, 0.6041], ["Si", 0.2798, 0.0989, 0.8571], ["O", 0.9944, 0.5979, 0.7375], ["O", 0.8037, 0.7017, 0.8717], ["O", 0.072, 0.689, 0.8303], ["Hf", 0.3705, 0.589, 0.5328], ["O", 0.1228, 0.5144, 0.2484], ["O", 0.4861, 0.4215, 0.6336], ["O", 0.7811, 0.0171, 0.5695], ["O", 0.1224, 0.1731, 0.4633], ["Hf", 0.6362, 0.7043, 0.7331], ["O", 0.3287, 0.4198, 0.2431], ["O", 0.2667, 0.3241, 0.7624], ["Hf", 0.9033, 0.421, 0.6996], ["O", 0.6633, 0.8998, 0.3222], ["Si", 0.8256, 0.1587, 0.5995], ["O", 0.9126, 0.2211, 0.4855], ["O", 0.1415, 0.771, 0.6257], ["O", 0.7254, 0.3931, 0.6841], ["O", 0.7803, 0.1515, 0.6568], ["O", 0.4324, 0.7571, 0.3769], ["O", 0.7918, 0.535, 0.3872], ["Hf", 0.2205, 0.5363, 0.3966], ["O", 0.2358, 0.3377, 0.646], ["Hf", 0.6908, 0.5273, 0.653], ["O", 0.6466, 0.8145, 0.8989], ["Si", 0.3449, 0.9145, 0.2774], ["O", 0.1865, 0.4095, 0.8419], ["O", 0.5197, 0.6653, 0.302], ["Hf", 0.337, 0.7946, 0.6141], ["O", 0.2254, 0.9993, 0.4694], ["Hf", 0.9939, 0.7829, 0.7065], ["Hf", 0.6363, 0.9994, 0.6991], ["Si", 0.1757, 0.2801, 0.813], ["O", 0.5364, 0.7928, 0.5244], ["Si", 0.125, 0.684, 0.7754], ["O", 0.3058, 0.4641, 0.3555], ["H", 0.3524, 0.0095, 0.2031], ["H", 0.3227, 0.3721, 0.2125], ["H", 0.1845, 0.4811, 0.2421], ["H", 0.9539, 0.877, 0.2529], ["H", 0.4662, 0.1365, 0.899], ["H", 0.2002, 0.4854, 0.8216], ["H", 0.9108, 0.0176, 0.8336], ["H", 0.5512, 0.7514, 0.8989]]}, "definitions": "The barrier for holes is the channel's valence edge less the insulator's, and that for electrons is the insulator's conduction edge less the channel's. By our own rule, the glass's valence edge passes over one filled level for every 20 anions, which in oxides usually puts it 0.2 to 0.7 eV under the highest, and with nitrogen can put it further. Its conduction edge passes over up to as many empty levels that are spread over fewer than ten atoms.", "run_times": ["r²SCAN and HSE06 on the channel in our DFT code, 2 runs (3 to 12 atoms): 24 to 45 s each on 16 vCPUs (AMD EPYC, Intel Xeon).", "melt, quench and vibrations of the glass with PET-MAD, 6 runs (108 atoms): 848 to 2,033 s each on 4 vCPUs (AMD EPYC, Intel Xeon).", "r²SCAN relaxation of the glass in our DFT code, 6 runs (108 atoms): 125 to 521 s each on 16 vCPUs (AMD EPYC, Intel Xeon).", "levels of the glass in our DFT code, once with HSE06 and twice with dielectric-dependent PBE0, 6 runs (108 atoms): 339 to 556 s each on 16 vCPUs (AMD EPYC).", "melt and quench of the film with PET-MAD, 16 runs (138 atoms): 853 to 2,186 s each on 4 vCPUs (AMD EPYC, Intel Xeon).", "relaxation of the sheet on the film with PET-MAD and D3, 16 runs (174 atoms): 344 to 822 s each on 4 vCPUs (AMD EPYC).", "r²SCAN+rVV10 relaxation of the stack in our DFT code, 16 runs (174 atoms): 112 to 174 s each on 16 vCPUs (AMD EPYC)."]}